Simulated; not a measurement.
{"material": "monolayer α-In₂Se₃ (tetrahedral In down) on Ni(111)", "family": "contacts to monolayer semiconductors", "design": {"channel": "tetra-down-In2Se3", "contact": "Ni", "face": null}, "method": "r²SCAN+rVV10 with PAW at 420 eV and 0.1 eV of Gaussian smearing relaxes one sheet on a slab at least 6.5 Å thick, from a structure that the learned potential PET-MAD has chosen and relaxed. A metal's values are the mean of two thicknesses. The free sheet's band edges are HSE06's, with spin–orbit shifts from r²SCAN in VASP.", "check_against_measurements": {"summary": "Against published spectra of 18 monolayers on clean conductors (such as those of Bruix et al.), hole barriers were 0.20 eV off (root mean square, and 0.64 at worst), and the change from one channel to another 0.13 eV off, while three monolayer transistors' electron barriers (Xing et al. and Liu et al.) were 0.16 to 0.63 eV under the calculated ones. The change from one contact to another is much less sure: in those spectra it was 0.23 eV off, no better than predicting no change (0.20), and in devices, mostly of thicker flakes that were calculated as one sheet, it was 0.34 eV off against 0.42, a gain that rests on one laboratory's series, with only 5 of 14 large calculated changes measured at half their size or more. One more measured contact gave no result, as its relaxation didn't settle. A later comparison, with one spectrum each of MoSSe, WSSe, PtTe₂, phosphorene, arsenene and PbI₂ (such as that of Sakano et al.), was worse: their hole barriers were 0.38 eV off (0.73 for phosphorene), and a change of channel 0.41 eV, against 0.73 for predicting none. Beyond those, only the dichalcogenides of Mo and W, PtSe₂, InSe and GaSe were compared. The other properties, the metallic compounds and most of the other contacts weren't.", "properties": {"electron barrier": {"bar": "missed, with an error of 0.23 eV in a change of contact in spectra, against 0.20 for predicting no change, though it met the bar in devices and, over all the spectra, for a change of channel", "least_change_taken_as_resolved": "0.45 eV"}, "hole barrier": {"bar": "missed, with an error of 0.23 eV in a change of contact in spectra, against 0.20 for predicting no change, though it met the bar in devices and, over all the spectra, for a change of channel", "least_change_taken_as_resolved": "0.45 eV"}}, "failed": {"a barrier's change between two contacts, against spectra": "an error in a change of 0.23 eV, against a bar of 0.40 and 0.20 for predicting no change, though it beat that against devices"}}, "no_result": "The electrons did not reach self-consistency.", "run_times": ["starting structure from the learned potential PET-MAD, 2 runs (130 to 149 atoms): 194 to 222 s each on 16 vCPUs (AMD EPYC).", "r²SCAN+rVV10 relaxation in our DFT code, 2 runs (130 to 149 atoms): 5,565 to 6,299 s each on 60 vCPUs (AMD EPYC).", "r²SCAN+rVV10 relaxation in our DFT code, with no result: 5,388 s on 60 vCPUs (AMD EPYC).", "r²SCAN+rVV10 single point in our DFT code (149 atoms): 3,148 s on 60 vCPUs (AMD EPYC).", "r²SCAN+rVV10 single points on the whole and its two parts in our DFT code (149 atoms): 6,261 s on 60 vCPUs (Intel Xeon)."]}